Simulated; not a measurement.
{"series": "Core levels after a step on bare Cu(111): AlL₃ dissociates at its bond to L", "what_changes": "the ligand L", "about": "These values are gathered from the members' own records, and the series may have further members that aren't given here. A pair of members is compared in the methods that have both. The methods disagree on it if two put it in opposite orders, each by more than any stated margin, and it's otherwise too close to tell if one is within that margin. Signs are counted likewise. A percentage is null where the mean size is within the margin. Agreement between methods doesn't show that they're right.", "quantities": [{"quantity": "Al 2p3/2 binding energy from the Fermi level, in eV", "methods_and_checks": ["Plane-wave PAW DFT in VASP 6.6.1, as the difference of total energies with and without a core hole, corrected on a surface for the hole's periodic images. Each functional takes the same structure, which r²SCAN+rVV10 in our DFT code relaxed, mostly from a learned potential's proposal. Each element's binding energies are tied to one measured line, so the functionals' agreement on their size shows little, and it's their changes between members that test them. The runs have a frozen core, and on our test molecules r²SCAN's 2p shifts of Al, Si, P and S were on average 6 to 7% larger than all-electron PySCF's, by up to 0.6 eV, and some metals' were off by as large a share or more. A small shift whose initial- and final-state parts nearly cancel can be off by a larger one. A member with unlike atoms of an element gives the sort that its note names. Unless the quantity names an element, that atom can be of another element from one member to the next, as the one that binds comes first. Outside metals each face has its own zero, its vacuum level, so a change of binding energy between faces includes that of their potentials, and spectra wouldn't show it as it stands. Members can differ in their site and coverage, and their own records have the known errors."], "members": [{"member": "Cl (monomer)", "note": "2p3/2 of Al in AlCl2, bonded to 2 Cl, and to 3 Cu of the surface; its sort is unchecked against measurements", "r²SCAN": 73.56, "RPBE": 73.55, "PBEsol": 73.52}, {"member": "Me (monomer)", "note": "2p3/2 of Al in C2H6Al, bonded to 2 C, and to 3 Cu of the surface; its sort is unchecked against measurements", "r²SCAN": 72.34, "RPBE": 72.41, "PBEsol": 72.41}], "agreement": {"margin": 0.1, "all methods": {"on_each_member's_sign": {"agree": 2, "disagree": 0}, "on_each_pair's_order": {"agree": 1, "disagree": 0}}, "RPBE against r²SCAN": {"on_each_member's_sign": {"agree": 2, "disagree": 0}, "on_each_pair's_order": {"agree": 1, "disagree": 0}, "mean_difference": 0.03, "mean_absolute_difference_as_percent_of_the_mean_size": 0.1, "mean_absolute_difference_in_changes_between_members_as_percent_of_their_mean_size": 6.6}, "PBEsol against r²SCAN": {"on_each_member's_sign": {"agree": 2, "disagree": 0}, "on_each_pair's_order": {"agree": 1, "disagree": 0}, "mean_difference": 0.015, "mean_absolute_difference_as_percent_of_the_mean_size": 0.1, "mean_absolute_difference_in_changes_between_members_as_percent_of_their_mean_size": 9.0}}}, {"quantity": "shift from the substrate's own line, of a surface atom that the species has changed, in eV", "methods_and_checks": ["Plane-wave PAW DFT in VASP 6.6.1, as the difference of total energies with and without a core hole, corrected on a surface for the hole's periodic images. Each functional takes the same structure, which r²SCAN+rVV10 in our DFT code relaxed, mostly from a learned potential's proposal. Each element's binding energies are tied to one measured line, so the functionals' agreement on their size shows little, and it's their changes between members that test them. The runs have a frozen core, and on our test molecules r²SCAN's 2p shifts of Al, Si, P and S were on average 6 to 7% larger than all-electron PySCF's, by up to 0.6 eV, and some metals' were off by as large a share or more. A small shift whose initial- and final-state parts nearly cancel can be off by a larger one. A member with unlike atoms of an element gives the sort that its note names. Unless the quantity names an element, that atom can be of another element from one member to the next, as the one that binds comes first. Outside metals each face has its own zero, its vacuum level, so a change of binding energy between faces includes that of their potentials, and spectra wouldn't show it as it stands. Members can differ in their site and coverage, and their own records have the known errors."], "members": [{"member": "Cl (monomer)", "note": "2p3/2 of surface Cu bonded to 9 Cu, and to Cl of the species; its sort is unchecked against measurements", "r²SCAN": -0.25, "RPBE": -0.26, "PBEsol": -0.25}, {"member": "Me (monomer)", "note": "2p3/2 of surface Cu bonded to 9 Cu, and to C of the species; its sort is unchecked against measurements", "r²SCAN": -0.18, "RPBE": -0.17, "PBEsol": -0.17}], "agreement": {"margin": 0.1, "all methods": {"on_each_member's_sign": {"agree": 2, "disagree": 0}, "on_each_pair's_order": {"agree": 0, "disagree": 0, "too_close_to_tell": 1}}, "RPBE against r²SCAN": {"on_each_member's_sign": {"agree": 2, "disagree": 0}, "on_each_pair's_order": {"agree": 0, "disagree": 0, "too_close_to_tell": 1}, "mean_difference": 0.0, "mean_absolute_difference_as_percent_of_the_mean_size": 4.7, "mean_absolute_difference_in_changes_between_members_as_percent_of_their_mean_size": null}, "PBEsol against r²SCAN": {"on_each_member's_sign": {"agree": 2, "disagree": 0}, "on_each_pair's_order": {"agree": 0, "disagree": 0, "too_close_to_tell": 1}, "mean_difference": 0.005, "mean_absolute_difference_as_percent_of_the_mean_size": 2.3, "mean_absolute_difference_in_changes_between_members_as_percent_of_their_mean_size": null}}}]}